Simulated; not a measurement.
{"formula": "Y2AuZn2", "space_group": "C2/m", "property": "electric field gradients and quadrupole couplings", "method": {"name": "r²SCAN", "program": "dft", "known_error": "These runs use's own PAW data, which differ from the ground state's."}, "notes": ["The gradients are for atoms at rest. Vzz is the tensor's principal value of largest size. A coupling is the size of eQVzz/h, for the isotope's tabulated quadrupole moment Q (Stone, IAEA, INDC(NDS)-0833, 2021). A site's number counts its element's sites in the structure's order.", "Spin–orbit coupling is left out, which can move the gradients at and beside Au. In our tests it moved some heavy elements' by next to nothing, and Bi's in Bi₂Se₃ by over half."], "caution": "Some of these results are doubtful; see the notes after them.", "structure": {"cell": {"a": 10.292, "b": 4.45, "c": 10.539, "beta": 115.43}, "sites": [["Y", "4i", 0.0229, 0, 0.3383], ["Y", "4i", 0.1942, 0, 0.1115], ["Au", "4i", 0.2714, 0, 0.6644], ["Zn", "4i", 0.364, 0, 0.4389], ["Zn", "4i", 0.4816, 0, 0.1104]], "relaxed_in": "r²SCAN", "starting_structure": "a calculated one from the Alexandria database"}, "values": {"sites": {"Y1": {"Vzz_1e21_V_per_m2": 2.46, "asymmetry": 0.61}, "Y2": {"Vzz_1e21_V_per_m2": 4.72, "asymmetry": 0.51}, "Au": {"Vzz_1e21_V_per_m2": 26.0, "asymmetry": 0.36, "Vzz_axis": "at 89° to its shortest bond (to Zn)", "isotope": "197Au", "quadrupole_coupling_size_MHz": 344, "highest_NQR_line_MHz": 176}, "Zn1": {"Vzz_1e21_V_per_m2": 6.33, "asymmetry": 0.26, "isotope": "67Zn", "quadrupole_coupling_size_MHz": 18.7, "highest_NQR_line_MHz": 5.53}, "Zn2": {"Vzz_1e21_V_per_m2": 4.03, "asymmetry": 0.67, "isotope": "67Zn", "quadrupole_coupling_size_MHz": 11.9, "highest_NQR_line_MHz": 3.32}}}, "ground_state": {"method": "r²SCAN", "program": "dft", "energy_above_hull_meV_per_atom": 83, "magnetic_order": "none"}, "notes_on_the_results": {"notes": ["By Löwdin's projections in the DFT code, Au's d orbitals hold 9.63 electrons, and dxy + dx²−y² − (dxz + dyz)/2 − dz² is −0.01, with z along the axis of Vzz. These counts move charge from anions to cations, so they compare only between sites with like neighbours, and to about 0.03 electron. A positive imbalance makes Vzz more positive, but uneven p orbitals, which aren't counted, often outweigh it.", "The gradient at Au is less sure than the known error says. Those of linear gold(I) were 11 to 38% too small, and those of square-planar gold(III) up to 1.9 mm/s off, most of all where the measured one is near zero.", "At Y1, Y2, Zn1 and Zn2, a coarser mesh of k-points may change the gradient by up to a quarter, or by 0.04 × 10²¹ V/m² where it is small."]}, "run_times": {"this_property": ["r²SCAN single point with electric field gradients (10 atoms, 1,920 k-points): 36 s on 16 vCPUs (Intel Xeon).", "r²SCAN single point with electric field gradients on a coarser k-mesh as a check (10 atoms, 960 k-points): 66 s on 4 vCPUs (Intel Xeon).", "r²SCAN single point (10 atoms, 480 k-points): 16 s on 16 vCPUs (AMD EPYC).", "Together these used 18 vCPU-minutes."]}}